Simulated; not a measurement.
{"formula": "AgScP2Se6", "space_group": "P-31c", "property": "orbital make-up of the electronic states", "method": {"name": "r²SCAN+rVV10, with Löwdin's projections of the states", "program": "our DFT code", "known_error": "In our tests on 61 crystals, our DFT code and VASP agreed within 0.05 eV on a centre and 1 point on a share nine times in ten, but another choice of orbitals often changes a share by 10 to 60% of itself, and typically moves a centre by 0.1 eV, or by 0.3 for an early metal's d and 0.7 for a metal's p."}, "notes": ["Our DFT code projects the states on free atoms' orbitals, made orthogonal by Löwdin's method, and our own script averages over energy, so counts and shares are approximate.", "A shell's centre is the mean energy of the middle 80% of its filled states, over all its element's atoms, and its marks are the means around their 10% and 90% points. Its count includes its share of the bonds, so a formally empty shell has one too.", "Energies are from the valence-band top, and states are counted down to −12 eV, or −17 for Sc 3d, P 3p and Se 4p. A shell may have gaps between its marks, so its centre is a mean and needn't be a level. Weight in a distant band can pull a mark far out, and the centre too.", "The shares of the highest filled and the lowest empty state are means over any states that are degenerate with them. Those within 0.3 eV can differ, since a flatter band nearby can outweigh that state.", "The rest of the states lies in shells that aren't named, such as most elements' outer s, or in no orbital, as between the atoms. Most metals' empty p shells aren't projected on, so their neighbours' counts and shares take in part of that weight.", "The d shell of Sc is wide enough to take in part of the neighbours' states, so its weight in the filled states can be too high.", "These states are calculated without spin–orbit coupling, which would split Se 4p.", "The remaining notes are on the crystal's structure and ground state.", "r²SCAN+rVV10 puts Cu's and Ag's filled d levels too high, so such a compound's gap is typically 0.6 to 1.1 eV too narrow, and can close."], "structure": {"cell": {"a": 6.465, "c": 13.42}, "sites": [["Ag", "2c", "1/3", "2/3", 0.25], ["Sc", "2a", 0, 0, 0.25], ["P", "4f", "1/3", "2/3", 0.6668], ["Se", "12i", 0.0212, 0.3308, 0.6194]], "relaxed_in": "r²SCAN+rVV10", "starting_structure": "a calculated one from the Materials Project"}, "values": {"filled_shells": {"Ag 4d": {"electrons_per_atom": 9.9, "centre_eV": -3.03, "lower_mark_eV": -3.7, "upper_mark_eV": -1.4}, "Sc 3d": {"electrons_per_atom": 1.6, "centre_eV": -2.52, "lower_mark_eV": null, "upper_mark_eV": -0.9}, "P 3p": {"electrons_per_atom": 3.0, "centre_eV": null, "lower_mark_eV": null, "upper_mark_eV": -2.8}, "Se 4p": {"electrons_per_atom": 4.5, "centre_eV": -2.65, "lower_mark_eV": -5.9, "upper_mark_eV": -0.7}}, "shares_within_0.3_eV_of_the_valence_band_top_percent": {"Se 4p": 73, "Ag 4d": 18, "Sc 3d": 3, "P 3p": 2, "the rest": 4}, "shares_within_0.3_eV_of_the_conduction_band_bottom_percent": {"Sc 3d": 53, "Se 4p": 24, "P 3p": 9, "Ag 4d": 1, "the rest": 13}, "shares_of_the_highest_filled_state_percent": {"Se 4p": 76, "Ag 4d": 18, "Sc 3d": 2, "P 3p": 1, "the rest": 4}, "shares_of_the_lowest_empty_state_percent": {"Sc 3d": 48, "Se 4p": 26, "P 3p": 10, "Ag 4d": 2, "the rest": 14}}, "ground_state": {"method": "r²SCAN+rVV10", "program": "our DFT code", "energy_above_hull_meV_per_atom": 0, "magnetic_order": "none"}, "notes_on_the_results": {"notes": ["Part of P 3p lies far down, among the s bands, which pull its lower mark down to −13.3 eV, and can pull its centre too, which comes out at −6.70 eV, so neither is given as a value.", "Part of Sc 3d lies far down, among the s bands, which pull its lower mark down to −8.8 eV, so that isn't given as a value."]}, "run_times": {"this_property": ["Our DFT code, r²SCAN+rVV10 single point with density of states (20 atoms, 75 k-points, 500-point k-mesh for the density of states): 36 s on 16 vCPUs (AMD EPYC)."]}}